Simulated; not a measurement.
{"formula": "Al", "space_group": "Fm-3m", "property": "surface energy and work function", "of": {"face": "(1 1 0)", "termination": "Al, with Al at 1.41 Å beneath it as cut"}, "method": {"name": "r²SCAN on a slab", "program": "dft", "known_error": "In our r²SCAN tests, work functions were 0.2 eV too low on average and up to 0.7 (37 faces of 16 crystals), and five elements' mean surface energies within 21% of measurement; compounds' are untested."}, "notes": ["The surface stress is rough: in our test on one face of a metal, it went from 0.8 to 1.9 N/m with the mesh and the thickness.", "The cut breaks 53.2 Al–Al (2.82 Å) bonds per nm², for the two new faces together.", "The slab is bare and stoichiometric. A learned potential (PET-OMat) chose its cut and starting positions, from which r²SCAN relaxed it. A reconstruction may have been missed, and no other thickness was tried."], "caution": "The crystal's structure or ground state is in some doubt; see the notes after the results.", "structure": {"cell": {"a": 3.993}, "sites": [["Al", "4a", 0, 0, 0]], "relaxed_in": "r²SCAN", "starting_structure": "a measured one from the Crystallography Open Database", "slab": {"atoms": 11, "thickness_A": 15.5, "surface_cell": {"a": 2.82, "b": 3.99, "gamma": 90.0}}}, "values": {"surface_energy_J_per_m2": 1.14, "work_function_eV": 4.02, "tensile_surface_stress_averaged_over_directions_N_per_m": 0.7, "outer_atoms_move_out_from_slab_middle_A": {"Al": -0.1}}, "measured": ["The measured work function is 4.41 eV, on the (100) face, by photoelectric measurement in ultrahigh vacuum (quoted by Faleev et al., arXiv:0911.0088, 2009).", "The measured work function is 4.28 eV, on the (110) face, by photoelectric measurement in ultrahigh vacuum (quoted by Faleev et al., arXiv:0911.0088, 2009).", "The measured work function is 4.24 eV, on the (111) face, by photoelectric measurement in ultrahigh vacuum (quoted by Faleev et al., arXiv:0911.0088, 2009).", "A measured value depends on the face, and on how clean and flat the surface was.", "Measured on Al (Fm-3m): mean surface energy 1.14 J/m² (at 23-32% of melting temperature, possibly oxidized surface, void annealing).", "Measured on Al (Fm-3m): mean surface energy 1.08 J/m² (at the melting point).", "Measured on Al (fcc, Fm-3m): mean surface energy 1.14 J/m².", "Measured: work function 4.28 eV (fcc, (110) face).", "Measured: work function 4.06 eV (fcc, (110) face)."], "ground_state": {"method": "r²SCAN", "program": "dft", "energy_above_hull_meV_per_atom": 0, "magnetic_order": "none"}, "notes_on_the_results": {"notes": ["Another cut of this face gives 1.15 J/m².", "The remaining notes are on the crystal's structure and ground state.", "Learned potentials relaxed some other structures of this formula and put them higher, and DFT didn't calculate them, so one may still be lower."]}, "run_times": {"this_property": ["The learned potential PET-OMat, first guess at the structure, which DFT may not use (1 atom): 10 s on 4 vCPUs (Intel Xeon).", "The learned potential PET-OMat, screening and relaxations of candidate slabs, 3 runs (at most 112 atoms): from 18 s (1 face) to 28 s (7 faces) on 16 vCPUs, summing to 67 s.", "r²SCAN relaxation in a fixed cell, 2 runs (169 k-points, cell with vacuum): 7 s (7 atoms, 3 steps) and 9 s (8 atoms, 4 steps) on 4 vCPUs (AMD EPYC).", "r²SCAN relaxation in a fixed cell, 2 runs (cell with vacuum): 12 s (11 atoms, 130 k-points, 3 steps) and 37 s (22 atoms, 65 k-points, 4 steps) on 16 vCPUs.", "r²SCAN single point, 6 runs: from 4 s (7 atoms, 400 k-points, cell with vacuum) to 14 s (11 atoms, 280 k-points, cell with vacuum) on 4 vCPUs (AMD EPYC), summing to 46 s.", "r²SCAN single point, 2 runs: 9 s (2 atoms, 6,440 k-points) and 14 s (22 atoms, 140 k-points, cell with vacuum) on 16 vCPUs.", "Together these used 42 vCPU-minutes.", "These runs were for 4 cuts of its faces together."]}}